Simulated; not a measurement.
{"formula": "Na2SrUS4", "space_group": "I-4m2", "property": "orbital make-up of the electronic states", "method": {"name": "r²SCAN, with Löwdin's projections of the states", "program": "our DFT code", "known_error": "In our tests on 61 crystals, our DFT code and VASP agreed within 0.05 eV on a centre and 1 point on a share nine times in ten, but another choice of orbitals often changes a share by 10 to 60% of itself, and typically moves a centre by 0.1 eV, or by 0.3 for an early metal's d and 0.7 for a metal's p."}, "notes": ["Our DFT code projects the states on free atoms' orbitals, made orthogonal by Löwdin's method, and our own script averages over energy, so counts and shares are approximate.", "A shell's centre is the mean energy of the middle 80% of its filled states, over all its element's atoms, and its marks are the means around their 10% and 90% points. Its count includes its share of the bonds, so a formally empty shell has one too.", "Energies are from the valence-band top, and states are counted down to −12 eV, or −17 for U 6d and S 3p. A shell may have gaps between its marks, so its centre is a mean and needn't be a level. Weight in a distant band can pull a mark far out, and the centre too.", "In reality the 5f states of U are much changed by spin–orbit coupling and by correlation, which are left out, so their figures are only a rough guide.", "The shares of the highest filled and the lowest empty state are means over any states that are degenerate with them. Those within 0.3 eV can differ, since a flatter band nearby can outweigh that state.", "The rest of the states lies in shells that aren't named, such as most elements' outer s, or in no orbital, as between the atoms. Most metals' empty p shells aren't projected on, so their neighbours' counts and shares take in part of that weight.", "The empty d shell of Sr is projected on for the shares, and not for the counts.", "The d shells of Sr and U are wide enough to take in part of the neighbours' states, so their weight in the filled states can be too high.", "The remaining notes are on the crystal's structure and ground state.", "A partly filled 5f shell has several states in r²SCAN, and a calculation can end in one that is up to 0.1 eV per atom above the lowest, with another gap and another ranking of the magnetic orders.", "The ground state's moments on uranium are the spins alone, without the orbital moments that spin–orbit coupling brings. The real moments on uranium, and their order, may be quite different, or they may vanish.", "r²SCAN puts the filled 5f levels of uranium too high and the empty ones too low, so the real gap may be much wider than r²SCAN's.", "With spin–orbit coupling a gap in r²SCAN is usually too narrow, so it needn't be nearer the real one than the gap without.", "r²SCAN can choose the wrong magnetic order, or give one to a crystal that really has none."], "caution": "The crystal's structure or ground state is in some doubt; see the notes after the results.", "values": {"filled_shells": {"U 6d": {"electrons_per_atom": 2.3, "centre_eV": null, "lower_mark_eV": null, "upper_mark_eV": -2.6}, "U 5f": {"electrons_per_atom": 2.9, "centre_eV": -1.01, "lower_mark_eV": -2.6, "upper_mark_eV": -0.3}, "S 3p": {"electrons_per_atom": 4.9, "centre_eV": -2.72, "lower_mark_eV": -3.8, "upper_mark_eV": -1.9}}, "shares_within_0.3_eV_of_the_valence_band_top_percent": {"U 5f": 84, "S 3p": 13, "U 6d": 1, "Sr 4d": 1, "the rest": 1}, "shares_within_0.3_eV_of_the_conduction_band_bottom_percent": {"U 5f": 74, "S 3p": 15, "Sr 4d": 6, "U 6d": 1, "the rest": 3}, "shares_of_the_highest_filled_state_percent": {"U 5f": 79, "S 3p": 20, "the rest": 1}, "shares_of_the_lowest_empty_state_percent": {"U 5f": 78, "S 3p": 10, "Sr 4d": 9, "the rest": 3}, "other_spins_edge_below_the_valence_band_top_eV": 1.56, "other_spins_edge_above_the_conduction_band_bottom_eV": 1.03, "top_and_bottom_have_opposite_spins": false}, "structure": {"cell": {"a": 5.705, "c": 12.072}, "sites": [["Na", "2a", 0, 0, 0], ["Na", "2c", 0, 0.5, 0.25], ["Sr", "2b", 0, 0, 0.5], ["U", "2d", 0, 0.5, 0.75], ["S", "4e", 0, 0, 0.252], ["S", "4f", 0, 0.5, 0.5323]], "relaxed_in": "r²SCAN", "starting_structure": "a calculated one from the Alexandria database"}, "ground_state": {"method": "r²SCAN", "program": "our DFT code", "energy_above_hull_meV_per_atom": 48, "magnetic_order": "ferromagnetic", "kind_of_order_is_decided_in_this_method": false}, "notes_on_the_results": {"notes": ["Part of U 6d lies far down, among the s bands, which pull its lower mark down to −12.5 eV, and can pull its centre too, which comes out at −4.69 eV, so neither is given as a value.", "The remaining notes are on the crystal's structure and ground state.", "The magnetic order is undecided, since an order that lay near or below parallel spins in rougher runs has no final run on this structure."]}, "run_times": {"this_property": ["Our DFT code, r²SCAN single point with density of states, 2 runs (16 atoms, 6×6×6 k-mesh, 11×11×11 k-mesh for the density of states, spin-polarised): 15 to 18 min each on 16 vCPUs (Intel Xeon).", "Of these, the runs added for the analysis of the shells (methods run: r²SCAN) used 4.8 vCPU-hours.", "Of these, the runs added for the analysis of the band edges (methods run: r²SCAN) used 4.1 vCPU-hours.", "A calculation may also rest on runs that weren't added for it."]}}